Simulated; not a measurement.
{"series": "ZrO2 with 4 X on cation sites and 4 F on anion sites, in a cell of 32 formula units, stress-free", "what_changes": "the element X", "about": "These values are gathered from the members' own records, and the series may have further members that aren't given here. A pair of members is compared in the methods that have both. The methods disagree on it if two put it in opposite orders, each by more than any stated margin, and it's otherwise too close to tell if one is within that margin. Signs are counted likewise. A percentage is null where the mean size is within the margin. Agreement between methods doesn't show that they're right.", "quantities": [{"quantity": "the monoclinic (P2₁/c) phase's energy over the polar phase's, in meV per formula unit"}, {"quantity": "the tetragonal (P4₂/nmc) phase's energy over the polar phase's, in meV per formula unit"}, {"quantity": "the polar phase's gap, in eV", "methods_and_checks": ["DFT, from structures that the learned potential PET-MAD proposed. Each semilocal functional has its own relaxations, and any other method is a single point on those of r²SCAN+rVV10. The gap counts a defect's level. The nearest checks against measurements follow. The HSE06 gap, against a film of Hf0.5Zr0.5O2: 6% too high on 1 value (mark 10%). This met our marks."], "agreement": {"margin": 0.03, "all methods": {"on_each_pair's_order": {"agree": 11, "disagree": 0, "too_close_to_tell": 4}}, "r²SCAN against r²SCAN+rVV10": {"on_each_pair's_order": {"agree": 12, "disagree": 0, "too_close_to_tell": 3}, "mean_difference": 0.0117, "mean_absolute_difference_as_percent_of_the_mean_size": 0.3}, "PBEsol against r²SCAN+rVV10": {"on_each_pair's_order": {"agree": 11, "disagree": 0, "too_close_to_tell": 4}, "mean_difference": -0.528, "mean_absolute_difference_as_percent_of_the_mean_size": 11.9}, "LDA against r²SCAN+rVV10": {"on_each_pair's_order": {"agree": 11, "disagree": 0, "too_close_to_tell": 4}, "mean_difference": -0.525, "mean_absolute_difference_as_percent_of_the_mean_size": 11.9}, "HSE06 against r²SCAN+rVV10": {"on_each_pair's_order": {"agree": 12, "disagree": 0, "too_close_to_tell": 3}, "mean_difference": 1.12, "mean_absolute_difference_as_percent_of_the_mean_size": 25.4}}}, {"quantity": "the barrier to uniform reversal by the tetragonal structure, in meV per formula unit"}, {"quantity": "the barrier to uniform reversal across the cation planes, in meV per formula unit"}, {"quantity": "the barrier on the lowest free path found, in meV per formula unit"}, {"quantity": "the polarisation that reverses by the tetragonal structure, in μC/cm²", "methods_and_checks": ["DFT, from structures that the learned potential PET-MAD proposed. Each semilocal functional has its own relaxations, and any other method is a single point on those of r²SCAN+rVV10. The nearest checks against measurements follow, for r²SCAN+rVV10. The polarisation by the tetragonal route, against spontaneous ones inferred from Y-doped HfO2 films: 12% off on 3 values (mark 20%). This met our marks. That polarisation, against √3 times the remanent one of (111) HfO2 films with Ce, Y or Zr: 2.1 times as large on 5 values (mark 20%); the changes are 46% off; 2 of 2 go the right way. This missed our marks. A remanent value counts only the part of a film that is polar and switches."]}, {"quantity": "the polarisation that reverses across the cation planes, in μC/cm²", "methods_and_checks": ["DFT, from structures that the learned potential PET-MAD proposed. Each semilocal functional has its own relaxations, and any other method is a single point on those of r²SCAN+rVV10. The nearest checks against measurements follow, for r²SCAN+rVV10. The polarisation by the tetragonal route, against spontaneous ones inferred from Y-doped HfO2 films: 12% off on 3 values (mark 20%). This met our marks. That polarisation, against √3 times the remanent one of (111) HfO2 films with Ce, Y or Zr: 2.1 times as large on 5 values (mark 20%); the changes are 46% off; 2 of 2 go the right way. This missed our marks. A remanent value counts only the part of a film that is polar and switches."], "agreement": {"margin": 0.3, "all methods": {"on_each_pair's_order": {"agree": 9, "disagree": 0, "too_close_to_tell": 1}}, "r²SCAN against r²SCAN+rVV10": {"on_each_pair's_order": {"agree": 9, "disagree": 0, "too_close_to_tell": 1}, "mean_difference": 1.26, "mean_absolute_difference_as_percent_of_the_mean_size": 1.9}, "PBEsol against r²SCAN+rVV10": {"on_each_pair's_order": {"agree": 9, "disagree": 0, "too_close_to_tell": 1}, "mean_difference": -0.14, "mean_absolute_difference_as_percent_of_the_mean_size": 0.5}, "LDA against r²SCAN+rVV10": {"on_each_pair's_order": {"agree": 9, "disagree": 0, "too_close_to_tell": 1}, "mean_difference": 0.04, "mean_absolute_difference_as_percent_of_the_mean_size": 0.8}}}]}